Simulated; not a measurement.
{"formula": "K2BaS12O12", "space_group": "P2/c", "property": "electric field gradients and quadrupole couplings", "method": {"name": "r²SCAN", "program": "dft", "known_error": "In our tests on 74 crystals, 83 quadrupole couplings of various elements lay typically 10% from the measured ones, and within 25% four times in five, though small ones can be far off."}, "notes": ["The gradients are for atoms at rest. Vzz is the tensor's principal value of largest size. A coupling is the size of eQVzz/h, for the isotope's tabulated quadrupole moment Q (Stone, IAEA, INDC(NDS)-0833, 2021). A site's number counts its element's sites in the structure's order.", "The remaining notes are on the crystal's structure and ground state.", "The gap in r²SCAN is typically 20 to 30% too narrow, by our tests."], "caution": "Some of these results are doubtful; see the notes after them.", "values": {"sites": {"K1": {"Vzz_1e21_V_per_m2": 3.82, "asymmetry": 0.49, "Vzz_axis": "at 88° to its shortest bond (to O)", "isotope": "39K", "quadrupole_coupling_size_MHz": 5.57, "highest_NQR_line_MHz": 2.89}, "K2": {"Vzz_1e21_V_per_m2": 2.25, "asymmetry": 0.21, "Vzz_axis": "at 74° to its shortest bond (to O)", "isotope": "39K", "quadrupole_coupling_size_MHz": 3.29, "highest_NQR_line_MHz": 1.66}, "Ba": {"Vzz_1e21_V_per_m2": 3.86, "asymmetry": 0.82, "isotope": "137Ba", "quadrupole_coupling_size_MHz": 22.0, "highest_NQR_line_MHz": 12.2}, "S1": {"Vzz_1e21_V_per_m2": -27.1, "asymmetry": 0.6, "isotope": "33S", "quadrupole_coupling_size_MHz": 45.5, "highest_NQR_line_MHz": 24.0}, "S2": {"Vzz_1e21_V_per_m2": -27.1, "asymmetry": 0.59, "isotope": "33S", "quadrupole_coupling_size_MHz": 45.4, "highest_NQR_line_MHz": 24.0}, "S3": {"Vzz_1e21_V_per_m2": -25.9, "asymmetry": 0.6, "isotope": "33S", "quadrupole_coupling_size_MHz": 43.4, "highest_NQR_line_MHz": 23.0}, "S4": {"Vzz_1e21_V_per_m2": 1.54, "asymmetry": 0.96, "isotope": "33S", "quadrupole_coupling_size_MHz": 2.58, "highest_NQR_line_MHz": 1.47}, "S5": {"Vzz_1e21_V_per_m2": -26.2, "asymmetry": 0.57, "isotope": "33S", "quadrupole_coupling_size_MHz": 43.9, "highest_NQR_line_MHz": 23.1}, "S6": {"Vzz_1e21_V_per_m2": 2.12, "asymmetry": 0.38, "isotope": "33S", "quadrupole_coupling_size_MHz": 3.55, "highest_NQR_line_MHz": 1.82}, "O1": {"Vzz_1e21_V_per_m2": 12.2, "asymmetry": 0.22, "isotope": "17O", "quadrupole_coupling_size_MHz": 7.54, "highest_NQR_line_MHz": 2.24}, "O2": {"Vzz_1e21_V_per_m2": 12.1, "asymmetry": 0.23, "isotope": "17O", "quadrupole_coupling_size_MHz": 7.52, "highest_NQR_line_MHz": 2.23}, "O3": {"Vzz_1e21_V_per_m2": 12.6, "asymmetry": 0.17, "isotope": "17O", "quadrupole_coupling_size_MHz": 7.82, "highest_NQR_line_MHz": 2.33}, "O4": {"Vzz_1e21_V_per_m2": 12.4, "asymmetry": 0.3, "isotope": "17O", "quadrupole_coupling_size_MHz": 7.7, "highest_NQR_line_MHz": 2.27}, "O5": {"Vzz_1e21_V_per_m2": 12.4, "asymmetry": 0.3, "isotope": "17O", "quadrupole_coupling_size_MHz": 7.67, "highest_NQR_line_MHz": 2.26}, "O6": {"Vzz_1e21_V_per_m2": 12.7, "asymmetry": 0.26, "isotope": "17O", "quadrupole_coupling_size_MHz": 7.87, "highest_NQR_line_MHz": 2.33}}}, "structure": {"cell": {"a": 11.689, "b": 10.979, "c": 9.188, "beta": 111.74}, "sites": [["K", "2a", 0, 0, 0], ["K", "2f", 0.5, 0.445, 0.25], ["Ba", "2f", 0.5, 0.0146, 0.25], ["S", "4g", 0.1021, 0.3458, 0.9554], ["S", "4g", 0.154, 0.4171, 0.1792], ["S", "4g", 0.1701, 0.2849, 0.3411], ["S", "4g", 0.2481, 0.1047, 0.9264], ["S", "4g", 0.2532, 0.2987, 0.9074], ["S", "4g", 0.3665, 0.273, 0.4597], ["O", "4g", 0.1392, 0.0635, 0.7985], ["O", "4g", 0.2449, 0.0767, 0.08], ["O", "4g", 0.3662, 0.0713, 0.9159], ["O", "4g", 0.3737, 0.188, 0.5841], ["O", "4g", 0.407, 0.3965, 0.5103], ["O", "4g", 0.4176, 0.2283, 0.3468]], "relaxed_in": "r²SCAN", "starting_structure": "a measured one from the Crystallography Open Database"}, "ground_state": {"method": "r²SCAN", "program": "dft", "energy_above_hull_meV_per_atom": 47, "magnetic_order": "none"}, "notes_on_the_results": {"notes": ["Where the asymmetry is near 1, Vzz's sign and axis say little."]}, "run_times": {"this_property": ["r²SCAN single point with electric field gradients (54 atoms, 40 k-points): 29 s on 16 vCPUs (AMD EPYC)."]}}